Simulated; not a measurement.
{"material": "amorphous SiO₂/largely crystalline HfO₂ with an oxide layer of 75% Ga and 25% Te", "family": "dipole layers between amorphous silica and largely crystalline hafnia", "design": {"dopant": "Te", "codopant": "Ga", "share": 75}, "added_cations_1e14_per_cm2": {"Ga": 5.44, "Te": 1.81}, "method": "Learned potentials made this structure. NEP89 quenched the two films, and PET-MAD relaxed them, and then, with every mass set to 25 u, melted the middle of the stack at 5000 K, held it at 3200 K for 4.5 ps, cooled it to 1400 K in 9 ps and then to 100 K, and relaxed it. r²SCAN at 500 eV (PAW, Γ point, dipole correction) then relaxed it for up to 12 steps, towards 0.12 eV/Å. Atoms tagged 0 stayed where the potentials put them, and those tagged 2 moved as one body. The undoped stacks' and crystalline oxides' values were calculated beforehand in the DFT code, with the same PAW files. A threshold shift is the vacuum step of a blank, which is the same stack with a layer of HfO₂, less this stack's.", "check_against_measurements": "This method missed its check: for six elements, differences between mean shifts were 0.32 V off, where 0.25 was allowed and predicting no change gives 0.44. That supports a large change's direction, and not its size. The other quantities are unchecked. No measured shift was compared for Ga. No measured shift was compared for Te.", "limits": "There is no silicon channel, gate metal or fixed charge, and the layer was put at the interface by hand. The potentials have no explicit long-range electrostatics. PET-MAD's energies favour large dipoles more than r²SCAN's do, so it probably exaggerates differences between layers. The slab's free faces can set its gap. The melt's height is fixed by an assumed volume for each oxide, which the added thickness mostly repeats.", "note": "This is one small glass. Its step scatters from glass to glass by 0.6 to 1.2 V, depending on the layer, so only the mean of many is a prediction. A state's shares are as the DFT code divides it among the atoms, and another division would give other shares.", "zero_of_the_shifts": "The blank only adds HfO₂ to HfO₂, which should shift nothing, yet its vacuum step lies 0.26 ± 0.05 V from that of the stack with no layer, for an unknown cause. So the zero of these shifts is unsure by about that much, and those from the blank were mostly more negative than the measured ones. This layer's mean shift is negative from the blank and positive from the stack with no layer, so the calculation doesn't show which way it moves a threshold.", "threshold_shift_of_all_cells_V": {"mean": -0.071, "standard_error": 0.067, "cells": 128, "mean_from_the_stack_with_no_layer": 0.193}, "r2SCAN": {"vacuum_step_hafnia_less_silica_eV": -1.606, "slab_gap_eV": 4.121, "highest_filled_state_shares": {"O": 0.94, "Si": 0.0, "Hf": 0.05, "Ga": 0.0, "Te": 0.01}, "lowest_empty_state_shares": {"O": 0.43, "Si": 0.0, "Hf": 0.08, "Ga": 0.01, "Te": 0.47}, "threshold_shift_V": 0.552, "largest_force_left_eV_per_angstrom": 0.066, "dopants": {"Ga": {"effective_coordination_number": 4.24, "oxygen_bond_angstrom": 1.882, "share_of_its_oxygens_on_Si": 0.17, "share_of_its_oxygens_on_Hf": 0.61}, "Te": {"effective_coordination_number": 3.4, "oxygen_bond_angstrom": 1.925, "share_of_its_oxygens_on_Si": 0.0, "share_of_its_oxygens_on_Hf": 0.71}}, "Si_O_Si_bridges": 46, "oxygens_on_one_Si": 4, "O_O_bonds": 0}, "structure_from_the_learned_potentials": {"cell_angstrom": [10.5, 10.5, 29.0], "elements": "O Si O O O Si Si Si Si O O Si O O Si O O Si O O O Si O O O O O Si Si Si O O O O O Si O Si O Si O O O Si Si O O O Si Si O O Si O Si O O O O O O Si O O Si O O O O O O Si Hf O O Hf O Hf O Hf O O Hf O Hf O O O O O Hf Hf Hf O O Hf O O O Hf O Hf O Hf O O O O Hf Hf Hf Hf O Hf O O O Hf O O O O O Hf O Hf O O O O Hf O O O O Hf O O O O O Hf O O O Ga Ga Ga O O O Ga Ga O O O O Ga O O O Te O Te O", "tags": "000101101000011110101101111000110100010111000001100111101000011001010111222211211122221111112221221122221111221112222112212122111112211121222211111111111111111111111", "positions_angstrom": [[9.705, 2.914, 5.288], [5.353, 4.503, 6.698], [2.316, 9.972, 5.812], [6.242, 3.638, 10.564], [0.91, 6.389, 7.628], [9.266, 6.213, 11.834], [5.213, 0.617, 13.04], [0.956, 6.766, 6.029], [1.644, 7.176, 11.611], [6.154, 0.969, 7.894], [7.594, 1.298, 5.726], [10.492, 2.656, 8.438], [0.578, 3.699, 7.342], [6.364, 10.178, 12.343], [4.971, 2.749, 11.009], [1.586, 7.314, 10.0], [2.287, 10.188, 10.227], [9.18, 1.547, 6.064], [5.252, 9.893, 9.949], [6.654, 5.392, 6.319], [1.169, 3.557, 11.665], [2.396, 10.048, 11.858], [1.204, 1.643, 8.816], [1.118, 0.313, 12.476], [7.368, 8.592, 10.326], [5.438, 2.071, 12.385], [9.291, 4.586, 12.02], [7.882, 5.614, 7.324], [3.874, 9.891, 6.349], [2.011, 6.292, 8.814], [0.188, 6.896, 12.226], [6.374, 6.238, 9.944], [5.508, 2.968, 6.181], [2.516, 5.843, 11.958], [10.183, 0.298, 5.714], [0.75, 9.684, 6.278], [4.953, 0.424, 5.646], [7.679, 7.179, 9.615], [9.308, 1.839, 7.663], [2.38, 4.457, 11.101], [10.216, 10.451, 10.306], [3.741, 3.697, 11.374], [0.666, 5.363, 5.206], [6.073, 1.426, 6.328], [3.725, 6.947, 6.511], [9.153, 5.271, 6.48], [5.13, 4.514, 8.319], [2.168, 4.841, 9.53], [10.082, 3.327, 11.372], [10.303, 4.247, 6.021], [4.221, 5.457, 6.054], [9.902, 3.334, 9.765], [1.004, 0.073, 9.282], [9.142, 9.904, 12.796], [6.325, 4.72, 9.397], [3.804, 10.355, 7.913], [9.575, 1.913, 11.98], [2.442, 7.147, 5.575], [4.506, 8.368, 6.274], [0.769, 9.697, 7.911], [0.193, 8.203, 5.812], [6.04, 9.117, 11.124], [5.247, 7.964, 11.941], [7.91, 7.113, 7.975], [4.909, 0.551, 8.863], [2.306, 8.474, 12.261], [7.689, 4.542, 8.546], [4.488, 1.82, 9.772], [3.37, 6.848, 8.108], [3.746, 0.116, 12.518], [9.017, 6.537, 10.258], [10.084, 0.345, 11.913], [0.894, 6.55, 23.356], [0.885, 2.548, 21.788], [0.894, 5.074, 21.972], [4.392, 1.296, 23.368], [7.762, 0.805, 18.261], [1.245, 2.06, 16.403], [2.643, 5.4, 23.788], [0.974, 2.001, 19.752], [6.359, 6.331, 16.888], [7.994, 8.569, 17.866], [6.141, 3.96, 22.262], [6.144, 0.148, 23.794], [0.89, 1.293, 23.368], [7.89, 10.327, 21.974], [4.588, 8.539, 17.7], [2.7, 3.676, 20.098], [2.655, 0.786, 15.918], [8.18, 6.923, 12.751], [5.957, 4.92, 18.518], [4.356, 2.18, 19.69], [7.892, 6.549, 23.358], [4.388, 7.797, 21.78], [0.892, 10.328, 21.966], [9.767, 4.679, 18.276], [2.64, 2.59, 23.742], [7.887, 2.55, 21.782], [4.3, 8.603, 15.132], [9.55, 10.233, 18.18], [6.144, 7.84, 23.736], [7.891, 1.298, 23.366], [4.393, 10.325, 21.979], [2.642, 3.958, 22.266], [9.65, 3.644, 20.104], [4.645, 6.205, 14.47], [5.327, 0.644, 14.642], [9.297, 6.06, 16.83], [6.141, 9.211, 22.264], [9.641, 9.214, 22.252], [4.301, 10.36, 16.177], [2.706, 4.604, 18.191], [9.621, 2.98, 16.728], [4.392, 6.544, 23.363], [2.635, 7.842, 23.733], [9.634, 2.594, 23.744], [7.887, 7.799, 21.773], [0.748, 7.598, 19.544], [1.148, 5.907, 18.488], [9.643, 5.405, 23.786], [4.391, 5.073, 21.973], [6.09, 3.749, 20.178], [9.642, 7.845, 23.723], [4.453, 7.764, 19.58], [4.388, 2.546, 21.783], [2.64, 9.211, 22.258], [9.621, 1.1, 19.833], [0.749, 0.815, 17.951], [9.431, 6.346, 19.575], [6.157, 9.029, 20.044], [7.947, 7.646, 19.677], [9.643, 0.15, 23.784], [6.142, 5.398, 23.786], [9.659, 8.954, 20.039], [4.866, 0.716, 17.927], [7.908, 2.363, 19.698], [2.637, 0.148, 23.787], [6.335, 6.51, 19.699], [7.891, 5.077, 21.971], [0.894, 7.799, 21.77], [6.139, 2.591, 23.737], [9.64, 3.962, 22.267], [6.14, 1.278, 20.163], [2.581, 8.424, 19.987], [9.228, 0.254, 16.157], [5.339, 7.78, 13.734], [6.245, 10.454, 18.853], [4.774, 7.203, 16.342], [2.276, 3.81, 16.195], [1.429, 6.61, 15.133], [6.911, 8.172, 14.722], [0.164, 7.269, 16.287], [7.857, 7.388, 16.314], [9.354, 8.085, 15.295], [3.472, 5.876, 16.622], [0.369, 8.457, 17.74], [7.778, 3.989, 18.311], [8.508, 8.459, 13.7], [4.04, 5.93, 19.034], [0.996, 3.339, 18.213], [2.721, 1.084, 19.869], [2.834, 5.346, 14.867], [4.5, 3.506, 18.084], [8.921, 1.892, 15.321], [0.187, 1.966, 14.66]]}, "structure_after_r2SCAN": {"cell_angstrom": [10.5, 10.5, 29.0], "elements": "O Si O O O Si Si Si Si O O Si O O Si O O Si O O O Si O O O O O Si Si Si O O O O O Si O Si O Si O O O Si Si O O O Si Si O O Si O Si O O O O O O Si O O Si O O O O O O Si Hf O O Hf O Hf O Hf O O Hf O Hf O O O O O Hf Hf Hf O O Hf O O O Hf O Hf O Hf O O O O Hf Hf Hf Hf O Hf O O O Hf O O O O O Hf O Hf O O O O Hf O O O O Hf O O O O O Hf O O O Ga Ga Ga O O O Ga Ga O O O O Ga O O O Te O Te O", "tags": "000101101000011110101101111000110100010111000001100111101000011001010111222211211122221111112221221122221111221112222112212122111112211121222211111111111111111111111", "positions_angstrom": [[9.705, 2.914, 5.288], [5.353, 4.503, 6.698], [2.316, 9.972, 5.812], [6.249, 3.639, 10.563], [0.91, 6.389, 7.628], [9.266, 6.209, 11.808], [5.221, 0.589, 12.997], [0.956, 6.766, 6.029], [1.63, 7.185, 11.594], [6.154, 0.969, 7.894], [7.594, 1.298, 5.726], [10.492, 2.656, 8.438], [0.578, 3.699, 7.342], [6.364, 10.137, 12.312], [4.98, 2.75, 11.002], [1.565, 7.317, 9.986], [2.295, 10.182, 10.206], [9.18, 1.547, 6.064], [5.274, 9.888, 9.916], [6.654, 5.392, 6.319], [1.184, 3.553, 11.647], [2.394, 10.043, 11.834], [1.204, 1.643, 8.816], [1.116, 0.316, 12.438], [7.404, 8.592, 10.3], [5.454, 2.051, 12.365], [9.31, 4.589, 12.022], [7.882, 5.614, 7.324], [3.874, 9.891, 6.349], [2.011, 6.292, 8.814], [0.173, 6.915, 12.208], [6.388, 6.235, 9.944], [5.508, 2.968, 6.181], [2.51, 5.853, 11.922], [10.183, 0.298, 5.714], [0.75, 9.684, 6.278], [4.953, 0.424, 5.646], [7.696, 7.169, 9.606], [9.308, 1.839, 7.663], [2.394, 4.455, 11.083], [10.216, 10.446, 10.274], [3.756, 3.705, 11.383], [0.666, 5.363, 5.206], [6.073, 1.426, 6.328], [3.725, 6.947, 6.511], [9.153, 5.271, 6.48], [5.13, 4.514, 8.319], [2.179, 4.837, 9.517], [10.096, 3.341, 11.353], [10.303, 4.247, 6.021], [4.221, 5.457, 6.054], [9.912, 3.369, 9.749], [1.011, 0.072, 9.268], [9.118, 9.956, 12.751], [6.326, 4.719, 9.395], [3.804, 10.355, 7.913], [9.57, 1.924, 11.925], [2.442, 7.147, 5.575], [4.506, 8.368, 6.274], [0.769, 9.697, 7.911], [0.193, 8.203, 5.812], [6.058, 9.101, 11.069], [5.231, 7.939, 11.822], [7.91, 7.113, 7.975], [4.909, 0.551, 8.863], [2.3, 8.476, 12.25], [7.689, 4.542, 8.546], [4.484, 1.815, 9.777], [3.37, 6.848, 8.108], [3.748, 0.111, 12.484], [9.035, 6.509, 10.229], [10.087, 0.362, 11.867], [0.936, 6.502, 23.132], [0.928, 2.5, 21.564], [0.936, 5.025, 21.748], [4.434, 1.248, 23.144], [7.787, 0.778, 18.023], [1.246, 2.015, 16.189], [2.686, 5.352, 23.564], [1.006, 1.968, 19.534], [6.384, 6.271, 16.697], [8.018, 8.538, 17.674], [6.184, 3.912, 22.038], [6.186, 0.1, 23.57], [0.933, 1.245, 23.144], [7.932, 10.279, 21.75], [4.624, 8.486, 17.503], [2.73, 3.627, 19.876], [2.637, 0.71, 15.731], [8.148, 6.926, 12.68], [5.988, 4.872, 18.304], [4.398, 2.124, 19.473], [7.935, 6.501, 23.134], [4.431, 7.749, 21.556], [0.934, 10.28, 21.742], [9.807, 4.636, 18.062], [2.683, 2.542, 23.518], [7.93, 2.502, 21.558], [4.276, 8.544, 14.952], [9.585, 10.2, 17.97], [6.187, 7.791, 23.512], [7.934, 1.25, 23.142], [4.435, 10.276, 21.755], [2.684, 3.91, 22.042], [9.703, 3.594, 19.879], [4.679, 6.132, 14.296], [5.358, 0.612, 14.596], [9.323, 6.028, 16.634], [6.184, 9.163, 22.04], [9.683, 9.166, 22.028], [4.265, 10.27, 16.042], [2.744, 4.555, 17.978], [9.619, 2.94, 16.557], [4.435, 6.496, 23.139], [2.678, 7.794, 23.509], [9.677, 2.546, 23.52], [7.93, 7.751, 21.549], [0.786, 7.552, 19.317], [1.187, 5.867, 18.266], [9.685, 5.356, 23.562], [4.434, 5.025, 21.749], [6.124, 3.693, 19.957], [9.685, 7.797, 23.499], [4.496, 7.7, 19.378], [4.431, 2.498, 21.559], [2.683, 9.162, 22.034], [9.64, 1.054, 19.619], [0.778, 0.78, 17.751], [9.471, 6.299, 19.366], [6.2, 8.981, 19.829], [7.99, 7.594, 19.472], [9.686, 0.102, 23.56], [6.185, 5.35, 23.562], [9.699, 8.909, 19.818], [4.87, 0.652, 17.762], [7.938, 2.323, 19.476], [2.68, 0.1, 23.563], [6.381, 6.457, 19.485], [7.934, 5.029, 21.747], [0.937, 7.751, 21.545], [6.181, 2.542, 23.513], [9.682, 3.914, 22.043], [6.19, 1.222, 19.957], [2.625, 8.359, 19.766], [9.303, 0.254, 15.945], [5.36, 7.721, 13.597], [6.291, 10.405, 18.64], [4.8, 7.144, 16.147], [2.342, 3.735, 15.979], [1.436, 6.505, 14.924], [6.904, 8.162, 14.615], [0.2, 7.226, 16.072], [7.884, 7.35, 16.143], [9.383, 8.083, 15.142], [3.475, 5.845, 16.426], [0.415, 8.421, 17.528], [7.815, 3.964, 18.113], [8.494, 8.483, 13.594], [4.078, 5.874, 18.833], [1.04, 3.297, 17.982], [2.751, 1.046, 19.666], [2.865, 5.274, 14.678], [4.536, 3.457, 17.866], [8.921, 1.883, 15.141], [0.164, 2.017, 14.459]]}, "run_times": ["melt and quench of 2 cells with the learned potential PET-MAD, 64 runs (165 atoms): 2,039 to 6,008 s each on 4 vCPUs (AMD EPYC, Intel Xeon).", "r²SCAN relaxation, 128 runs (165 atoms): 120 to 684 s each on 16 vCPUs (AMD EPYC, Intel Xeon).", "HSE06 single point, 4 runs (165 atoms): 611 to 783 s each on 16 vCPUs (AMD EPYC)."]}